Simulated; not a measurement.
{"formula": "IrAu2Sn6", "space_group": "Immm", "property": "orbital make-up of the electronic states", "method": {"name": "r²SCAN, with Löwdin's projections of the states", "program": "our DFT code", "known_error": "In our tests on 61 crystals, our DFT code and VASP agreed within 0.05 eV on a centre and 1 point on a share nine times in ten, but another choice of orbitals often changes a share by 10 to 60% of itself, and typically moves a centre by 0.1 eV, or by 0.3 for an early metal's d and 0.7 for a metal's p."}, "notes": ["Our DFT code projects the states on free atoms' orbitals, made orthogonal by Löwdin's method, and our own script averages over energy, so counts and shares are approximate.", "A shell's centre is the mean energy of the middle 80% of its filled states, over all its element's atoms, and its marks are the means around their 10% and 90% points. Its count includes its share of the bonds, so a formally empty shell has one too.", "Energies are from the Fermi level, and states are counted down to −12 eV, or −17 for Sn 5s and Sn 5p. A shell may have gaps between its marks, so its centre is a mean and needn't be a level. Weight in a distant band can pull a mark far out, and the centre too.", "Densities of states are of both spins, and are converged to about 5%, except beside narrow peaks and in dips. Those at the Fermi level are averaged over about 0.1 eV, so beside a steep edge they take in its tail.", "The rest of the states lies in shells that aren't named, such as most elements' outer s, or in no orbital, as between the atoms. Most metals' empty p shells aren't projected on, so their neighbours' counts and shares take in part of that weight.", "These states are calculated without spin–orbit coupling, which would split Au 5d, Ir 5d and Sn 5p.", "The remaining notes are on the crystal's structure and ground state.", "r²SCAN puts grey tin, the reference for Sn, about 0.1 eV per atom too far below white tin, the metal (against the real difference in Mehl et al., arXiv:2010.07168). So a metal's formation energy can be about 0.1 eV too high for each Sn atom, as our fit to measured intermetallics also finds, with a wide scatter. That changes its energy above the hull only where elemental Sn is a competing phase."], "values": {"filled_shells": {"Ir 5d": {"electrons_per_atom": 8.2, "centre_eV": -3.03, "lower_mark_eV": -5.2, "upper_mark_eV": -1.3}, "Au 5d": {"electrons_per_atom": 9.6, "centre_eV": -5.55, "lower_mark_eV": -6.8, "upper_mark_eV": -4.1}, "Sn 5s": {"electrons_per_atom": 1.6, "centre_eV": -7.42, "lower_mark_eV": -10.4, "upper_mark_eV": -1.9}, "Sn 5p": {"electrons_per_atom": 2.5, "centre_eV": -3.94, "lower_mark_eV": -8.3, "upper_mark_eV": -0.8}}, "states_at_the_fermi_level_per_eV_per_atom": 0.44, "mean_states_per_eV_per_atom_in_ranges_from_the_fermi_level": {"−1.5 to 0 eV": 0.39, "−0.3 to 0 eV": 0.37, "0 to 0.3 eV": 0.45, "0 to 1.5 eV": 0.41}, "shares_at_the_fermi_level_percent": {"Sn 5p": 54, "Sn 5s": 20, "Ir 5d": 13, "Au 5d": 6, "the rest": 7}, "states_at_the_fermi_level_per_eV_per_atom_of_its_element": {"Ir 5d": 0.51, "Au 5d": 0.12, "Sn 5s": 0.13, "Sn 5p": 0.35}}, "structure": {"cell": {"a": 4.668, "b": 6.639, "c": 13.852}, "sites": [["Ir", "2a", 0, 0, 0], ["Au", "4i", 0, 0, 0.3367], ["Sn", "4h", 0, 0.2656, 0.5], ["Sn", "8l", 0, 0.2452, 0.1622]], "relaxed_in": "r²SCAN", "starting_structure": "a calculated one from the Alexandria database"}, "ground_state": {"method": "r²SCAN", "program": "our DFT code", "energy_above_hull_meV_per_atom": 45, "magnetic_order": "none"}, "notes_on_the_results": {"notes": ["Within 1.5 eV of the Fermi level the density of states, per eV and atom and averaged over about 0.1 eV, is highest (0.56) at +0.65 eV. Within 1.5 eV of the Fermi level it is lowest (0.26) at +1.20 eV."]}, "run_times": {"this_property": ["Our DFT code, r²SCAN single point with density of states (9 atoms, 8×8×8 k-mesh, 15×15×15 k-mesh for the density of states): 47 s on 16 vCPUs (AMD EPYC)."]}}